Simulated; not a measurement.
{"formula": "Ag2SnSe3", "space_group": "Imm2", "property": "point defect", "of": {"defect": "Sb on Sn's site"}, "method": {"name": "HSE06 supercell at one k-point, with the atoms held where r²SCAN+rVV10 left them after a search in PBEsol, and corrected for its size", "program": "VASP 6.6.1, with our DFT code for the band gap and the permittivities, and pydefect 0.10.1 for the correction", "known_error": "Twenty donors' levels were 0.13 eV from measured ones on average, but the eight deeper than 0.1 eV were 0.3 off and the worst 1.2; those tests had no host whose gap r²SCAN closes."}, "notes": ["Charges from +1 to −1 were calculated, in a supercell of 48 atoms whose images lie 10.4 Å apart. There, at one mean-value k-point, away from Γ, VASP relaxed nine defect structures with PBEsol, and then, with r²SCAN+rVV10, the best at each charge that the defect held. A relaxation stops, often at its first step in the second functional, once it is predicted to gain under 4 meV more in the first or 8 meV in the second, and that gain is counted. One that runs out of steps may have up to 50 meV left. The size correction (after Kumagai and Oba) uses a static permittivity of 10.0 to 13.0 by axis, from our DFT code's perturbation theory with r²SCAN. That functional gives this crystal next to no gap, so the permittivity is a rough one, from a coarse k-mesh that avoids the points of high symmetry, and with the response to a field in HSE06.", "Only the nearest neighbours are listed, so longer bonds may be left out.", "The values leave out spin–orbit coupling.", "The remaining notes are on the crystal's structure and ground state.", "r²SCAN+rVV10 puts Cu's and Ag's filled d levels too high, so such a compound's gap is typically 0.6 to 1.1 eV too narrow, and can close."], "caution": "Some of these results are doubtful; see the notes after them.", "values": {"host_band_gap_eV": 0.11, "stable_charges": [1, 0], "transition_levels": [{"charges": "+1/0", "above_valence_band_eV": 0.03, "below_conduction_band_eV": 0.08}]}, "structure": {"cell": {"a": 4.216, "b": 12.638, "c": 6.156}, "sites": [["Ag", "4d", 0, 0.3357, 0], ["Sn", "2a", 0, 0, 0.0338], ["Se", "2b", 0, 0.5, 0.2707], ["Se", "4d", 0, 0.1679, 0.2512]], "relaxed_in": "r²SCAN+rVV10", "starting_structure": "a calculated one from the Open Quantum Materials Database"}, "ground_state": {"method": "r²SCAN+rVV10", "program": "our DFT code", "energy_above_hull_meV_per_atom": 34, "magnetic_order": "none"}, "notes_on_the_results": {"notes": ["VASP then ran HSE06 on three of the defect's structures and on the perfect cell, with the atoms held. Those are the states that were stable in r²SCAN or might become so, and the hybrid hasn't tested any other charge. The valence-band top is the perfect cell's highest level, moved by r²SCAN's step from its k-point to the true top, and the gap of 0.1 eV is HSE06's by our DFT code.", "As the Fermi level rises through the gap, the defect's charge goes from +1 to 0. (+1/0) lies 0.03 eV above the valence-band top and 0.08 eV below the conduction-band bottom. No negative state was found to be stable in the gap (though the crossing (0/−1) lies only 0.27 eV inside the conduction band).", "Counting from the valence-band top, the study from r²SCAN+rVV10's energies, in the same gap, has (+1/0) at 0.05 eV.", "At a charge of +1, it has 4 Se at 2.52 to 2.70 Å, where Sn had 4 Se at 2.51 to 2.66 Å. At a charge of 0, with one unpaired electron and 75% of the atoms' spin on four Se and one Sb, it has 4 Se at 2.55 to 2.82 Å, where Sn had 4 Se at 2.51 to 2.66 Å.", "Not every starting structure settled in the search for a distortion that traps an electron at a charge of +1, so a lower state at a charge of 0 may have been missed.", "The level (+1/0) lies so near the valence-band top that the charge +1 may not be stable.", "In r²SCAN+rVV10 the crystal's bands meet or nearly do, so its step to the valence-band top is rough.", "The remaining notes are on the crystal's structure and ground state.", "Another structure of this formula, one built by analogy in space group Cc, lies 16 meV per atom below the crystal."]}, "run_times": {"this_property": ["Our DFT code, r²SCAN single point, 2 runs (6 atoms): 8 s (72 k-points) and 24 s (540 k-points) on 4 vCPUs (AMD EPYC).", "Our DFT code, r²SCAN single point with band energies, 2 runs (6 atoms, 320 k-points): 13 s (bands at 210 k-points) and 27 s (bands at 711 k-points) on 16 vCPUs (AMD EPYC).", "Our DFT code, r²SCAN single point with band energies, 3 runs (6 atoms): from 12 s (135 k-points, bands at 4 k-points) to 23 s (320 k-points, bands at 36 k-points) on 4 vCPUs (AMD EPYC), summing to 56 s.", "Our DFT code, HSE06 single point with band energies, 3 runs (6 atoms, 135 k-points): from 2.1 min (bands at 5 k-points) to 2.4 min (bands at 7 k-points) on 16 vCPUs (AMD EPYC), summing to 6.8 min.", "Our DFT code, HSE06 single point (6 atoms, 135 k-points): 65 s on 16 vCPUs (AMD EPYC).", "Our DFT code, r²SCAN DFPT permittivity and Born charges with their ground state, stopped by an error (6 atoms, 48 k-points): 79 s on 16 vCPUs (AMD EPYC).", "Our DFT code, HSE06 DFPT permittivity and Born charges with their ground state (6 atoms, 48 k-points): 24 min on 16 vCPUs (AMD EPYC).", "Our DFT code, r²SCAN DFPT Γ-point phonons with their ground state (6 atoms, 48 k-points): 8.5 min on 4 vCPUs (AMD EPYC).", "pydefect, finite-size charge corrections, 10 runs: 2 to 3 s each on 4 vCPUs, summing to 27 s.", "Its runs, timed or not, include those on the perfect crystal, and the semilocal search for the defect's structures."]}}